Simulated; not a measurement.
{"formula": "MnInAlTe4", "space_group": "I-4", "property": "magnetic ordering temperature, exchange couplings and magnons", "method": {"name": "r²SCAN+rVV10 fit to collinear orders' energies, with a classical Monte Carlo", "program": "The DFT code and UppASD 6.0.2", "known_error": "On insulators in our tests, it came within a quarter of the measured ordering temperature for 8 of 17, and was mostly too high."}, "notes": ["These values belong to the calculated collinear order, which may well not be the real one, and another order would have others.", "The couplings are from the energies of collinear orders, with the relaxed crystal held. 12 runs were made, in cells of up to 28 atoms. The k-meshes have 12 to 27 points.", "The Curie–Weiss temperature is much rougher than an ordering temperature, and can have the wrong sign where couplings compete.", "A coupling's neighbours are the number of such pairs that an atom of its first site has, on average.", "With the same couplings, quantum spins S would have mean-field and Curie–Weiss temperatures (S + 1)/S times as large as these classical ones.", "For Cr, Mn, Fe and Ni, r²SCAN's couplings are about 1.2 to 2.2 times too strong (judging by Alaei et al., arXiv:2504.15764). Classical spins order too low, which partly hides that in the temperature.", "The values leave out spin–orbit coupling.", "The remaining notes are on the crystal's structure and ground state.", "Without a U, the gap in r²SCAN+rVV10 of a compound with moments on an open d shell can be several times too narrow.", "With spin–orbit coupling a gap in r²SCAN+rVV10 is usually too narrow, so it needn't be nearer the real one than the gap without.", "r²SCAN+rVV10 can choose the wrong magnetic order, or give one to a crystal that really has none."], "caution": "Some of these results are doubtful; see the notes after them.", "values": {"neel_temperature_K": null, "mean_field_temperature_K": null, "curie_weiss_temperature_K": -45, "model_keeps_the_order": null, "magnon_bandwidth_meV": null, "mean_spins_with_what_they_induce_μB": {"Mn": 5.0}, "chief_couplings": [{"pair": "Mn–Mn", "distance_Å": 6.23, "neighbours": 4, "spins": "half opposed", "J_meV": -0.54}, {"pair": "Mn–Mn", "distance_Å": 7.43, "neighbours": 8, "spins": "half opposed", "J_meV": -0.33}, {"pair": "Mn–Mn", "distance_Å": 8.81, "neighbours": 4, "spins": "opposed", "J_meV": -1.69}]}, "structure": {"cell": {"a": 6.228, "c": 11.97}, "sites": [["Mn", "2a", 0, 0, 0], ["In", "2b", 0, 0, 0.5], ["Al", "2c", 0, 0.5, 0.25], ["Te", "8g", 0.2363, 0.2533, 0.8603]], "relaxed_in": "r²SCAN+rVV10", "starting_structure": "a calculated one, made by putting other elements into a structure from the Materials Project or the Crystallography Open Database and relaxing it with the learned potential PET-OMat"}, "ground_state": {"method": "r²SCAN+rVV10", "program": "dft", "energy_above_hull_meV_per_atom": 0, "magnetic_order": "antiferromagnetic"}, "notes_on_the_results": {"notes": ["They are fitted to E = −Σ J e·e over pairs of unit vectors, so a positive J favours parallel spins. There are 3 couplings, out to 8.8 Å, which take in those of longer bonds. The fit misses the energies by 0.25 meV per spin, where those energies span 9.3 meV per spin. So large a misfit could hide weak couplings that matter, so the results are rough.", "All of one atom's couplings add up to: Mn +6.76 meV. In such a sum each counts as positive where it favours this order. In the model, parallel spins lie 9.2 meV per spin above this order, with the structure held.", "Cooled in UppASD, the model ends in a spiral or canted state, 0.06 meV per spin below this order. That gain is 1.6% of the cooled state's energy. In that state the Mn–Mn pairs at 7.43 Å that are parallel in this order have a mean cosine of 0.00, and the Mn–Mn pairs at 7.43 Å that are opposed in this order have a mean cosine of −0.16. The gain is under twice what the fit misses its own energies by, so it doesn't show which state is really lower.", "In a classical Monte Carlo (UppASD) the cooled state orders at 13 K, against 26 K in mean field. Since that state isn't the collinear order that was calculated, neither of its temperatures is given as a value. The order's stiffness depends on distant couplings, which stand in for all longer ones, so the Monte Carlo's figure is rough."]}, "run_times": {"this_property": ["r²SCAN+rVV10 single point, 10 runs (spin-polarised): from 10 s (14 atoms, 24 k-points) to 25 s (28 atoms, 12 k-points) on 16 vCPUs (AMD EPYC), summing to 2.9 min.", "r²SCAN+rVV10 single point, 2 runs (14 atoms, 18 k-points, spin-polarised): 16 to 20 s each on 4 vCPUs (AMD EPYC).", "UppASD, classical Heisenberg Monte Carlo temperature scan with the model's ground state (2 spins and 16 couplings per cell, supercells of some thousands of spins): 34 s on 16 vCPUs (AMD EPYC).", "Together these used 58 vCPU-minutes."]}}